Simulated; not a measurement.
{"formula": "Ba3Ce2PaP6", "space_group": "C2/m", "property": "band gap", "method": {"name": "HSE06, without phonons or spin–orbit coupling", "program": "dft", "known_error": "In our tests HSE06 and r²SCAN disagreed on which magnets are half-metals, as on Co₂MnSi and Co₂FeSi, and we have no test of one spin's gap against measurement."}, "notes": ["The run keeps the crystal's symmetry, so it could miss a gap that needs orbitals or charges to order.", "HSE06 exaggerates a metal's splitting of the spins, and can make a half-metal of one that really has no such gap, or no moments.", "The remaining notes are on the crystal's structure and ground state.", "Few compounds of Pa have been made, so a missing competing phase is likelier than usual.", "r²SCAN leaves the 4f electron of trivalent Ce at the Fermi level, which can make an insulator a metal. A partly filled 4f shell has several states in r²SCAN, and a calculation can end in one that is up to 0.1 eV per atom above the lowest.", "r²SCAN+rVV10 can give a metal moments that are too large, or that the real one lacks, and can choose the wrong order."], "caution": "The crystal's structure or ground state is in some doubt; see the notes after the results.", "values": {"band_gap_eV": 0.0, "gap_of_one_spin_eV": 1.0, "sizes_of_the_largest_moments_within_atomic_spheres_μB": {"Ce": 0.81}}, "structure": {"cell": {"a": 7.396, "b": 12.808, "c": 7.684, "beta": 108.7}, "sites": [["Ba", "2a", 0, 0, 0], ["Ba", "4g", 0, 0.3309, 0], ["Ce", "4h", 0, 0.1663, 0.5], ["Pa", "2d", 0, 0.5, 0.5], ["P", "4i", 0.2484, 0, 0.7058], ["P", "8j", 0.2284, 0.3397, 0.7046]], "relaxed_in": "r²SCAN+rVV10", "starting_structure": "a calculated one from the Alexandria database"}, "ground_state": {"method": "r²SCAN+rVV10", "program": "dft", "energy_above_hull_meV_per_atom": 0, "band_gap_eV": 0.0, "band_gap_with_spin_orbit_eV": 0.0, "magnetic_order": "ferromagnetic", "kind_of_order_is_decided_in_this_method": false}, "notes_on_the_results": {"notes": ["It is a half-metal in HSE06: the minority spin has a gap of 1.00 eV, with the Fermi level about 0.4 eV above the gap's lower edge.", "In r²SCAN+rVV10 it is a half-metal too.", "The remaining notes are on the crystal's structure and ground state.", "The magnetic order is undecided, since the lowest states are too close to rank with confidence.", "The ground state's Fermi level lies less than 0.1 eV above a gap of about 0.5 eV, with 1 electron between them for every 12 atoms. DFT can miss strong correlation in the 5f bands of protactinium, so the real states at the Fermi level may be quite different."]}, "run_times": {"this_property": ["HSE06 single point with band energies (12 atoms, 45 k-points, bands at 11 k-points, spin-polarised): 36 min on 16 vCPUs (AMD EPYC).", "HSE06 single point with band energies (12 atoms, 45 k-points, bands at 11 k-points, spin-polarised): 8.9 min on 32 vCPUs (Intel Xeon).", "PBEsol+U single point, 2 runs (12 atoms, 8 k-points, spin-polarised): 12 to 74 s each on 4 vCPUs.", "PBEsol+U search for the lowest filling of the orbitals (12 atoms, 8 k-points, spin-polarised, light settings): 11 s on 4 vCPUs (AMD EPYC).", "Together these used 15 vCPU-hours."]}}